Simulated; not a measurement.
{"formula": "V13Ga3", "space_group": "Amm2", "property": "altermagnetism and spin splitting", "method": {"name": "r²SCAN", "program": "dft", "known_error": "Its classing of a given order agreed with a second analysis for all 137 antiferromagnets in our tests, so it is as sure as the calculated order and structure."}, "notes": ["In the calculated order, spins are opposed in all of the V5–V5 pairs at 2.73 Å and in all of the V6–V7 pairs at 2.90 Å. An element's sites are numbered as they come in the structure. The real crystal's pattern can be another.", "The remaining notes are on the crystal's structure and ground state.", "r²SCAN can give a metal moments that are too large, or that the real one lacks, and can choose the wrong order."], "structure": {"cell": {"a": 8.517, "b": 5.949, "c": 8.694}, "sites": [["V", "2a", 0, 0, 0], ["V", "2a", 0, 0, 0.4867], ["V", "2b", 0.5, 0, 0.015], ["V", "4c", 0.2541, 0, 0.7465], ["V", "4d", 0, 0.2294, 0.7443], ["V", "4e", 0.5, 0.2514, 0.2709], ["V", "8f", 0.2452, 0.2512, 0.4919], ["Ga", "2b", 0.5, 0, 0.5261], ["Ga", "4c", 0.2432, 0, 0.2391]], "relaxed_in": "r²SCAN", "starting_structure": "a calculated one from the Alexandria database"}, "values": {"is_altermagnet": false, "largest_spin_moment_within_a_sphere_μB": 1.47}, "ground_state": {"method": "r²SCAN", "program": "dft", "energy_above_hull_meV_per_atom": 16, "magnetic_order": "antiferromagnetic"}, "notes_on_the_results": {"notes": ["It isn't an altermagnet, since a translation takes one spin's atoms to the other's, which makes the two spins' bands the same at every k-point. None of the orders that were searched is one."]}}